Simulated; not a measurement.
{"formula": "Y2CoNiC", "space_group": "P4/mmm", "property": "magnetic moments under pressure", "method": {"name": "r²SCAN, from cells of slightly less and more volume with the shape and atoms relaxed, at 0 K", "program": "dft", "known_error": "In our tests of r²SCAN on three strongly magnetic metals, the net moment's fall with pressure was within 12% of the measured one in two of them, but three times too small in YFe₂, and in 29 crystals whose d ln m/d ln V was 1 or more, another meta-GGA found no magnetic order in half, and typically differed by a factor of two in the rest."}, "notes": ["The remaining notes are on the crystal's structure and ground state.", "r²SCAN puts the magnetic metals Cr, Fe and Co too low in energy beside many of their compounds, so one that has been made can seem unstable, most of all where that element is among its competing phases.", "r²SCAN can give a metal moments that are too large, or that the real one lacks, and can choose the wrong order."], "values": {"log_moment_slope_with_log_volume": 2.61, "hydrostatic_bulk_modulus_GPa": 112}, "structure": {"cell": {"a": 4.914, "c": 3.563}, "sites": [["Y", "2e", 0, 0.5, 0.5], ["Co", "1a", 0, 0, 0], ["Ni", "1c", 0.5, 0.5, 0], ["C", "1b", 0, 0, 0.5]], "relaxed_in": "r²SCAN", "starting_structure": "a calculated one from the Alexandria database"}, "ground_state": {"method": "r²SCAN", "program": "dft", "energy_above_hull_meV_per_atom": 85, "magnetic_order": "antiferromagnetic"}, "notes_on_the_results": {"notes": ["With 2% less and more volume (steps of 0.02 in ln V), and the shape and atoms relaxed, in the same magnetic order, the pressure changes by +2.33 and −2.14 GPa, which is a bulk modulus of 112 GPa. Each 1% of volume changes a by 0.37% and c by 0.26%.", "The integral of the spin density's size, which is 0.31 μB per atom, changes by −5.29% when squeezed and by +5.15% when stretched, so d ln m/d ln V is 2.61."]}, "run_times": {"this_property": ["r²SCAN relaxation in a fixed cell, 5 runs (10 atoms, 490 k-points, spin-polarised, 1 step): 11 to 16 s each on 16 vCPUs (AMD EPYC), summing to 70 s."]}}